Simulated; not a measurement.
{"formula": "Ho2NiSn6", "space_group": "Cmmm", "property": "Mössbauer parameters", "of": {"nucleus": "119Sn"}, "method": {"name": "r²SCAN", "program": "our DFT code", "known_error": "In our tests its isomer shifts missed 27 measured ones by 0.12 mm/s on average, and its splittings were typically a quarter off, and too large for tin(II)."}, "notes": ["The parameters are for atoms at rest. Velocities are for the γ ray of 23.87 keV. The splitting has the sign of eQVzz, for the excited level's tabulated quadrupole moment Q of −132 mb (Stone, IAEA, INDC(NDS)-0833, 2021). A site's number counts its element's sites in the structure's order.", "The isomer shift is against CaSnO₃ or SnO₂, from the density at the nucleus by a straight line that is fitted to the measured shifts of 27 sites. How well it ranks similar crystals hasn't been tested. Any hyperfine field from the 4f moments of Ho is left out.", "Spin–orbit coupling is left out, which can move the gradients at and beside Sn. In our tests it moved some heavy elements' by next to nothing, and Bi's in Bi₂Se₃ by over half.", "Where the asymmetry is near 1, the signs and Vzz's axis say little.", "The remaining notes are on the crystal's structure and ground state.", "Ho is calculated as trivalent, with its 4f electrons held in the core, so their moment and levels are left out. Its PAW file is pslibrary's, regenerated with an added f projector that was set by agreement with VASP.", "The ground state's values with spin–orbit coupling are our DFT code's without it, plus the changes that VASP finds in r²SCAN, since our DFT code can't add it with our PAW files that hold 4f electrons in the core."], "caution": "The crystal's structure or ground state is in some doubt; see the notes after the results.", "values": {"sites": {"Sn1": {"isomer_shift_mm_per_s": 2.03, "quadrupole_splitting_mm_per_s": 0.59, "Vzz_1e21_V_per_m2": -6.33, "asymmetry": 0.89, "Vzz_axis": "along b"}, "Sn2": {"isomer_shift_mm_per_s": 2.04, "quadrupole_splitting_mm_per_s": -0.66, "Vzz_1e21_V_per_m2": 7.14, "asymmetry": 0.86, "Vzz_axis": "along c"}, "Sn3": {"isomer_shift_mm_per_s": 2.1, "quadrupole_splitting_mm_per_s": 1.51, "Vzz_1e21_V_per_m2": -16.3, "asymmetry": 0.87, "Vzz_axis": "along c"}}, "mean_isomer_shift_mm_per_s": 2.06}, "structure": {"cell": {"a": 4.317, "b": 22.728, "c": 4.376}, "sites": [["Ho", "4i", 0, 0.1758, 0], ["Ni", "2c", 0.5, 0, 0.5], ["Sn", "4i", 0, 0.4316, 0], ["Sn", "4j", 0, 0.0693, 0.5], ["Sn", "4j", 0, 0.2937, 0.5]], "relaxed_in": "r²SCAN", "starting_structure": "a calculated one from the Open Quantum Materials Database"}, "ground_state": {"method": "r²SCAN", "program": "our DFT code", "energy_above_hull_meV_per_atom": 0, "magnetic_order_without_4f_moments": "none"}, "notes_on_the_results": {"notes": ["By Löwdin's projections, Sn1's valence shell holds 1.42 s and 2.67 p electrons, of which the p orbital along the axis of Vzz holds 0.96 electrons, and the two across it 0.86 each on average; Sn2's valence shell holds 1.43 s and 2.66 p electrons, of which the p orbital along the axis of Vzz holds 0.83 electrons, and the two across it 0.92 each on average; Sn3's valence shell holds 1.40 s and 2.81 p electrons, of which the p orbital along the axis of Vzz holds 1.10 electrons, and the two across it 0.86 each on average. These counts move charge from anions to cations, so they compare only between sites with like neighbours, and to about 0.03 electron. In our tests such counts followed large changes of a gradient, but not always those of about 10%. In a few test crystals an s electron was worth about +3.6 mm/s of shift, and a p electron −0.4.", "The remaining notes are on the crystal's structure and ground state.", "Learned potentials relaxed some other structures of this formula and put them higher, and DFT didn't calculate them, so one may still be lower."]}, "run_times": {"this_property": ["Our DFT code, r²SCAN single point with electric field gradients, 2 runs (9 atoms): 18 s (880 k-points) and 28 s (1,980 k-points) on 16 vCPUs (AMD EPYC).", "Our DFT code, r²SCAN single point (9 atoms, 480 k-points): 48 s on 4 vCPUs (AMD EPYC).", "Together these used 15 vCPU-minutes."]}}